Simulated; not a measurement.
{"title": "SiH₂Cl₂(g) → SiHCl₂* + H*, at the two atoms of one dimer (bare Si and bare Si) on Si(001)-2×1, with one Ge atom in the nearest like top site that isn't bonded to the site", "sort": "dissociative adsorption", "process": "epitaxy on Si from the vapour, or its doping, pretreatment or contamination", "equation": "SiH₂Cl₂(g) → SiHCl₂* + H*", "surface": "Si(001)-2×1, with one Ge atom in the nearest like top site that isn't bonded to the site: rows of dimers, eight to a cell. It is clean. The site is the two atoms of one dimer (Si and Si), which are bare. In the equation, * marks a group on the surface.", "molecules": ["dichlorosilane"], "series": [{"series": "dissociative adsorption, as a guest atom changes (reaction: SiH₂Cl₂(g) → SiHCl₂* + H*; crystal: Si; face: (001)-2×1; cover of the other sites: none; at the two atoms of one dimer (bare Si and bare Si))", "what_changes": "a guest atom", "here": "with one Ge atom in the nearest like top site that isn't bonded to the site"}, {"series": "dissociative adsorption, as the reaction changes (crystal: Si; face: (001)-2×1; cover of the other sites: none; a guest atom: with one Ge atom in the nearest like top site that isn't bonded to the site; at the two atoms of one dimer (bare Si and bare Si))", "what_changes": "the reaction", "here": "SiH₂Cl₂(g) → SiHCl₂* + H*"}], "method": {"slab": "The slab has 7 atomic layers, and was built at the bulk's r²SCAN+rVV10 lattice constants. Its lowest two layers are held, as is the underside's ending of H. The top's reconstruction and cover were chosen, and weren't tested against others. For this record DFT relaxed all but the 64 held atoms of the slab's 144 (GeSi₁₁₁H₃₂), in a periodic cell of 15.37 by 15.37 Å at 90° (2.36 nm²) that is 25 Å high.", "dft": "Plane-wave PAW DFT in our DFT code, with a cutoff of 510 eV (around which the plane waves fade out), the single k-point (0.25, 0.25), Gaussian smearing of 0.02 eV and a dipole correction. Each gas is one molecule in a box, at the same cutoff. Structures were converged on r²SCAN+rVV10's own forces, to 0.03 eV/Å unless a doubt says otherwise, by our optimiser, in which a learned potential only chooses the next point. Each energy is then a single point with a search for lower electronic states, magnetic ones included. The values in HSE06-D3(BJ), rev-vdW-DF2 and RPBE are such single points on r²SCAN+rVV10's structures, and not those methods' own minima or saddles. RPBE has no dispersion term, so can put a state that dispersion binds, as it does a large adsorbed molecule, far too high.", "search": "Paths were searched with the potential PET-MAD (PET-MAD-S 1.6, learned from r²SCAN without spin), with D3(BJ) added. From 2 choices of reacting atoms it relaxed 209 poses with the bonds half made, tried to climb from 26 of them to saddles, and drove the bonds from 36 other starts, and found 10 paths, repeats included. Some of those tries were on this slab with its other bare atoms of group IV capped by H, since the potential can let them catch the fragments. A saddle from there was only a first guess on the bare slab. 2 of the lowest paths were then tried in DFT. The record gives one that runs downhill from the gas if there is one, and otherwise the lowest, preferring those without side reactions. Each saddle has a negative curvature in DFT, and was followed down on both sides. A lower path, or another reaction altogether, may exist. Any barrier between the gas and the path's start wasn't searched for in DFT.", "zero_point_terms": "They are harmonic, from the vibrations of 11 atoms at and around the reacting bonds, with all the others held. Each is for r²SCAN+rVV10's own states, and needn't suit a method whose value is between others.", "warnings": "The optimiser's points go through the program's interface for dynamics, which can warn of a trajectory's energy whenever the search jumps to an unrelated structure. A real change of electronic state at a given structure shows against its single point, and is then listed as a doubt."}, "known_errors": ["This sort of step missed our check against measurements. Against 3 measured activation energies of hydrides' and HCl's sticking on Si(001) and Ge(001), with zero-point terms added and the lowest of our mechanisms for each, r²SCAN+rVV10 was off by 0.33 eV on average (98% of their mean size), and too low in each. On the same structures the error was 0.26 eV (77%) in HSE06-D3(BJ), 0.21 eV (62%) in rev-vdW-DF2, 0.19 eV (57%) in RPBE. An apparent activation energy of sticking is only a rough measure of the saddle's energy from the gas.", "In 94 random steps of this kind, a second search with two to four times the tries found a path more than 0.1 eV lower, or one with no barrier, in 6, where barriers averaged 1.0 eV. Six slower ones hadn't ended, and neither search can find a mechanism that wasn't among its routes.", "On our structures, mostly of non-metals, VASP's single points repeated 133 of r²SCAN+rVV10's barriers to 0.008 eV on average (1% of their mean size), and 159 reaction energies to 0.012 eV (1%). A finer k-mesh moved such values by under 0.01 eV on average (under 1%), and by 0.17 eV at most.", "Energies are electronic ones, extrapolated to no smearing, with no zero-point, thermal or entropy terms and no spin–orbit coupling. They hold for this slab and coverage, and the slab's size wasn't varied for this case."], "doubts": ["Some of these results are doubtful; see the notes after them."], "reacting_bonds": {"site_and_mechanism": "SiHCl₂ goes to a surface Si atom and H to the other", "bonds_to_form": ["Si145–Si12", "H148–Si11"], "bonds_to_break": ["Si145–H148"]}, "outcome": "One saddle was found on the path.", "values": [{"quantity": "barrier", "definition": "The energy of the saddle less that of the adsorbed complex. The path itself starts 0.10 eV above the latter, and no barrier between those two was calculated.", "eV": {"r²SCAN+rVV10": 0.25, "HSE06-D3(BJ)": 0.26, "rev-vdW-DF2": 0.32, "RPBE": 0.2}, "agreement": "The slab's 3 methods with dispersion span 0.07 eV, or 28% of r²SCAN+rVV10's value.", "zero_point_term_to_add_eV": {"r²SCAN+rVV10": -0.02}}, {"quantity": "saddle's energy from the gas", "definition": "The energy of the saddle less that of the reactants apart. It's negative where the saddle lies below the gas's level.", "eV": {"r²SCAN+rVV10": -0.25, "HSE06-D3(BJ)": -0.38, "rev-vdW-DF2": -0.17, "RPBE": 0.37}, "agreement": "The slab's 3 methods with dispersion agree on the sign, and span 0.21 eV, or 84% of r²SCAN+rVV10's value. RPBE, without dispersion, has the opposite sign to r²SCAN+rVV10.", "zero_point_term_to_add_eV": {"r²SCAN+rVV10": -0.01}}, {"quantity": "reverse barrier", "definition": "The energy of the saddle less that of the path's end.", "eV": {"r²SCAN+rVV10": 2.12, "HSE06-D3(BJ)": 2.11, "rev-vdW-DF2": 2.0, "RPBE": 1.99}, "agreement": "The slab's 3 methods with dispersion span 0.12 eV, or 6% of r²SCAN+rVV10's value.", "zero_point_term_to_add_eV": {"r²SCAN+rVV10": -0.03}}, {"quantity": "largest rise", "definition": "Each method's own largest rise from one state to a later one, between the reactants and the products, among the states that it calculated. In r²SCAN+rVV10 it's from the adsorbed complex to the saddle.", "eV": {"r²SCAN+rVV10": 0.25, "HSE06-D3(BJ)": 0.26, "rev-vdW-DF2": 0.32, "RPBE": 0.37}, "agreement": "The slab's 3 methods with dispersion span 0.07 eV, or 28% of r²SCAN+rVV10's value.", "zero_point_term_to_add_eV": {"r²SCAN+rVV10": -0.02}}, {"quantity": "adsorption energy", "definition": "The energy of the adsorbed complex less that of the reactants apart. It's negative where the gas binds, before it reacts. Only places near the reacting sites were searched.", "eV": {"r²SCAN+rVV10": -0.5, "HSE06-D3(BJ)": -0.65, "rev-vdW-DF2": -0.49, "RPBE": 0.16}, "agreement": "The slab's 3 methods with dispersion agree on the sign, and span 0.16 eV, or 32% of r²SCAN+rVV10's value. RPBE, without dispersion, has the opposite sign to r²SCAN+rVV10.", "zero_point_term_to_add_eV": {"r²SCAN+rVV10": 0.01}}, {"quantity": "reaction energy", "definition": "The energy of the path's end less that of the reactants apart. It's negative where the step releases energy. The product is the minimum in which this path ends, and may not be the lowest.", "eV": {"r²SCAN+rVV10": -2.37, "HSE06-D3(BJ)": -2.49, "rev-vdW-DF2": -2.17, "RPBE": -1.62}, "agreement": "The slab's 3 methods with dispersion agree on the sign, and span 0.32 eV, or 14% of r²SCAN+rVV10's value. RPBE, without dispersion, has the same sign as r²SCAN+rVV10.", "zero_point_term_to_add_eV": {"r²SCAN+rVV10": 0.02}}, {"quantity": "reaction energy to the lowest product found", "definition": "The same equation's energy, to the lowest product of a separate search over sites and conformers, which a learned potential proposed and DFT relaxed. No path to that product was calculated. This case's series take this value. Its route or site, before it relaxed: SiHCl₂ goes to a surface Si atom and H to the other. In it Si11 is bonded to H148, Si23, Si27 and Si12; Si12 is bonded to Si145, Si24, Si28 and Si11; Si145 is bonded to H149, Cl146, Cl147 and Si12; H148 is bonded to Si11. It's the lower of the two in r²SCAN+rVV10, but in RPBE the product of the plain reaction energy lies lower.", "eV": {"r²SCAN+rVV10": -2.46, "HSE06-D3(BJ)": -2.6, "rev-vdW-DF2": -2.26, "RPBE": -1.58}, "agreement": "The slab's 3 methods with dispersion agree on the sign, and span 0.34 eV, or 14% of r²SCAN+rVV10's value. RPBE, without dispersion, has the same sign as r²SCAN+rVV10."}], "rate_constants": {"about": "log₁₀ of rates in s⁻¹ over one saddle at one site, by harmonic transition-state theory. Each takes its method's energies, and r²SCAN+rVV10's quantum vibrations of the atoms that the zero-point terms cover, with those under 50 cm⁻¹ raised to that. The spread is that of the methods with dispersion. It isn't the whole error, since tunnelling, other paths, anharmonic motion and the other atoms' entropy are left out. None is given where a barrier is too low for the theory, or from a molecule that the method binds by under 3kT. They haven't been checked against measurements, and aren't rates of growth or etching.", "tables": [{"of": "From the gas over the saddle. It's for a free site and an ideal gas at 1 Torr, and holds while adsorbed molecules mostly desorb again. None is given where they would mostly fill the site.", "rates": [{"celsius": 400, "log10_per_second": {"r²SCAN+rVV10": 2.6, "HSE06-D3(BJ)": 3.6, "rev-vdW-DF2": 2.0, "RPBE": -2.0}, "spread_in_decades": 1.6}, {"celsius": 600, "log10_per_second": {"r²SCAN+rVV10": 2.3, "HSE06-D3(BJ)": 3.1, "rev-vdW-DF2": 1.9, "RPBE": -1.2}, "spread_in_decades": 1.2}, {"celsius": 800, "log10_per_second": {"r²SCAN+rVV10": 2.2, "HSE06-D3(BJ)": 2.9, "rev-vdW-DF2": 1.8, "RPBE": -0.7}, "spread_in_decades": 1.1}, {"celsius": 1000, "log10_per_second": {"r²SCAN+rVV10": 2.2, "HSE06-D3(BJ)": 2.7, "rev-vdW-DF2": 1.8, "RPBE": -0.3}, "spread_in_decades": 0.9}]}, {"of": "From the adsorbed complex over the saddle. The molecule can desorb instead, so this doesn't rank gases by how readily they react.", "rates": [{"celsius": 400, "log10_per_second": {"r²SCAN+rVV10": 10.2, "HSE06-D3(BJ)": 10.0, "rev-vdW-DF2": 9.6, "RPBE": null}, "spread_in_decades": 0.6}, {"celsius": 600, "log10_per_second": {"r²SCAN+rVV10": 10.5, "HSE06-D3(BJ)": 10.5, "rev-vdW-DF2": 10.1, "RPBE": null}, "spread_in_decades": 0.4}, {"celsius": 800, "log10_per_second": {"r²SCAN+rVV10": 10.8, "HSE06-D3(BJ)": 10.7, "rev-vdW-DF2": 10.4, "RPBE": null}, "spread_in_decades": 0.4}, {"celsius": 1000, "log10_per_second": {"r²SCAN+rVV10": 11.0, "HSE06-D3(BJ)": 10.9, "rev-vdW-DF2": 10.7, "RPBE": null}, "spread_in_decades": 0.3}]}, {"of": "Backwards from the path's end over the saddle.", "rates": [{"celsius": 400, "log10_per_second": {"r²SCAN+rVV10": -2.8, "HSE06-D3(BJ)": -2.7, "rev-vdW-DF2": -1.9, "RPBE": -1.8}, "spread_in_decades": 0.9}, {"celsius": 600, "log10_per_second": {"r²SCAN+rVV10": 0.8, "HSE06-D3(BJ)": 0.9, "rev-vdW-DF2": 1.5, "RPBE": 1.5}, "spread_in_decades": 0.7}, {"celsius": 800, "log10_per_second": {"r²SCAN+rVV10": 3.1, "HSE06-D3(BJ)": 3.1, "rev-vdW-DF2": 3.6, "RPBE": 3.7}, "spread_in_decades": 0.5}, {"celsius": 1000, "log10_per_second": {"r²SCAN+rVV10": 4.6, "HSE06-D3(BJ)": 4.7, "rev-vdW-DF2": 5.1, "RPBE": 5.1}, "spread_in_decades": 0.5}]}]}, "notes": ["HSE06-D3(BJ)'s values are less sure, since the program warned of the surface before the step, the saddle, the path's end and the adsorbed complex (dispersion reference change)."], "states": {"about": "All of these are r²SCAN+rVV10's, unless a key names another method. An atom's number is its place in the cell, and a bonded neighbour is any atom within about 1.3 times the sum of the covalent radii, which at a saddle can be a mere contact. Energies count from the surface before the step, with any arriving gas far away. An imaginary wavenumber is from DFT's curvature along a direction that the optimiser's model gave, so its size is a lower limit. Stiff vibrations are the harmonic ones above 1300 cm⁻¹, of the atoms around the reacting bonds alone. Bader's charges are left out where their basins were doubtful, and on a slab with covalent bonds between like atoms, where their signs can mislead. Löwdin's are on another scale, and are too positive by the electrons that their orbitals miss, as their mean shows. A slab's gap and edges are those of the whole thin slab at its k-points, surface states and underside included, so they aren't the material's own. Those points omit Γ, so they can overstate even the slab's gap, and serve only to compare states. Where a molecule has no bound empty level, its LUMO is a state of its box. The dipole is the whole cell's, and is positive where its positive end is on top.", "in_order": [{"state": "the surface before the step", "is": "a minimum", "bonded_neighbours_Å": {"Si11": "Si23 2.32, Si27 2.33, Si12 2.34", "Si12": "Si11 2.34, Si28 2.39, Si24 2.39"}, "loewdin_charges_e": {"Si11": 0.24, "Si12": -0.13, "mean of all atoms": 0.04}, "gap_eV": {"r²SCAN+rVV10": 0.59, "HSE06-D3(BJ)": 0.97}, "band_edges_from_the_vacuum_eV": {"r²SCAN+rVV10": {"highest_filled": -5.33, "lowest_empty": -4.74}, "HSE06-D3(BJ)": {"highest_filled": -5.49, "lowest_empty": -4.53}}, "dipole_e_Å": -0.3}, {"state": "the arriving gas", "is": "a molecule of SiH₂Cl₂", "lengths_Å": {"Si145–H148": 1.47}, "stiff_vibrations_per_cm": [2268, 2280], "bonded_neighbours_Å": {"Si145": "H148 1.47, H149 1.47, Cl146 2.04, Cl147 2.04", "H148": "Si145 1.47"}, "loewdin_charges_e": {"Si145": 0.97, "H148": -0.08, "mean of all atoms": 0.07}, "homo_lumo_gap_eV": {"r²SCAN+rVV10": 7.38, "HSE06-D3(BJ)": 8.03}}, {"state": "the adsorbed complex", "is": "a minimum off the path, the lowest that was found with the gas whole, which may lie at another site", "energy_eV": -0.5, "lengths_Å": {"Si145–H148": 1.47, "Cl147–Si8": 2.66, "Cl147–Si20": 3.7}, "stiff_vibrations_per_cm": [2267, 2302], "bonded_neighbours_Å": {"Si8": "Si24 2.34, Si20 2.34, Ge7 2.48, Cl147 2.66", "Si20": "Si8 2.34, Si35 2.36, Si36 2.38, Si4 2.39", "Si145": "H149 1.47, H148 1.47, Cl146 2.03, Cl147 2.10", "Cl147": "Si145 2.10, Si8 2.66", "H148": "Si145 1.47"}, "loewdin_charges_e": {"Si8": 0.27, "Si20": 0.04, "Si145": 0.93, "Cl147": -0.13, "H148": -0.09, "mean of all atoms": 0.04}, "gap_eV": {"r²SCAN+rVV10": 0.6, "HSE06-D3(BJ)": 0.98}, "dipole_e_Å": -0.06, "other_bonds_since_the_reactants": "Si8–Cl147 formed"}, {"state": "the path's start", "is": "a minimum", "energy_eV": -0.4, "lengths_Å": {"Si145–Si12": 3.7, "H148–Si11": 1.84, "Si145–H148": 1.54}}, {"state": "the saddle", "is": "a saddle", "energy_eV": -0.25, "lengths_Å": {"Si145–Si12": 2.86, "H148–Si11": 1.67, "Si145–H148": 1.61}, "angles_deg": {"H148–Si145–Si12": 81, "Si145–H148–Si11": 118}, "imaginary_wavenumber_per_cm": 83, "stiff_vibrations_per_cm": [1597, 2269], "bonded_neighbours_Å": {"Si11": "H148 1.67, Si23 2.35, Si27 2.35, Si12 2.38, Si145 2.82", "Si12": "Si28 2.37, Si24 2.37, Si11 2.38, Si145 2.86", "Si145": "H149 1.47, H148 1.61, Cl147 2.04, Cl146 2.07, Si11 2.82, Si12 2.86", "H148": "Si145 1.61, Si11 1.67"}, "loewdin_charges_e": {"Si11": 0.23, "Si12": -0.17, "Si145": 0.95, "H148": -0.06, "mean of all atoms": 0.04}, "gap_eV": {"r²SCAN+rVV10": 0.63, "HSE06-D3(BJ)": 1.01}, "dipole_e_Å": -0.31}, {"state": "the path's end", "is": "a minimum", "energy_eV": -2.37, "lengths_Å": {"Si145–Si12": 2.32, "H148–Si11": 1.49, "Si145–H148": 3.93}, "stiff_vibrations_per_cm": [2162, 2207], "bonded_neighbours_Å": {"Si11": "H148 1.49, Si23 2.36, Si27 2.36, Si12 2.40", "Si12": "Si145 2.32, Si28 2.36, Si24 2.36, Si11 2.40", "Si145": "H149 1.48, Cl146 2.05, Cl147 2.06, Si12 2.32", "H148": "Si11 1.49"}, "loewdin_charges_e": {"Si11": 0.16, "Si12": 0.0, "Si145": 0.81, "H148": -0.04, "mean of all atoms": 0.04}, "gap_eV": {"r²SCAN+rVV10": 0.65, "HSE06-D3(BJ)": 1.03}, "dipole_e_Å": -0.4}]}, "structures": {"about": "Positions in Å of the reacting groups and the atoms that hold them, with the vacuum along +z. The slab is periodic in its plane, so two bonded atoms may be printed a cell apart. The minima and saddles are r²SCAN+rVV10's.", "the path's start": "Si11 8.62 7.68 14.62; Si12 10.92 7.69 15.29; Si23 7.79 5.66 13.80; Si24 11.43 5.87 13.81; Si27 7.81 9.71 13.76; Si28 11.42 9.50 13.80; Si145 8.11 8.12 17.66; Cl146 6.37 8.77 18.45; Cl147 8.75 6.41 18.53; H148 7.73 7.74 16.22; H149 9.13 9.17 17.67", "the saddle": "Si11 8.57 7.69 14.65; Si12 10.89 7.69 15.17; Si23 7.80 5.64 13.80; Si24 11.44 5.83 13.79; Si27 7.81 9.73 13.77; Si28 11.42 9.54 13.78; Si145 9.12 7.91 17.40; Cl146 7.53 8.27 18.69; Cl147 9.87 6.13 18.06; H148 8.03 7.71 16.23; H149 9.89 9.15 17.50", "the path's end": "Si11 8.34 7.68 14.97; Si12 10.74 7.67 14.94; Si23 7.80 5.70 13.80; Si24 11.43 5.77 13.72; Si27 7.81 9.66 13.80; Si28 11.42 9.58 13.74; Si145 11.76 7.58 17.02; Cl146 11.09 9.12 18.20; Cl147 11.30 5.78 17.90; H148 7.88 7.68 16.39; H149 13.23 7.68 16.97"}, "notes_on_the_results": {"doubts": ["The program warned of the lowest product in HSE06-D3(BJ) (dispersion reference change)."]}, "run_times": ["relaxations with the learned potential PET-MAD and D3(BJ) (144 atoms): 27 s on 8 vCPUs (Intel Xeon).", "r²SCAN+rVV10 relaxation in our DFT code, with the learned potential PET-MAD choosing the steps, 12 runs (144 to 149 atoms): 50 to 895 s each on 16 vCPUs (AMD EPYC, Intel Xeon).", "r²SCAN+rVV10 single point in our DFT code, with a search for lower electronic states, 15 runs (144 to 149 atoms): 136 to 346 s each on 16 vCPUs (AMD EPYC, AMD EPYC 9755).", "search for the step's paths with the learned potential PET-MAD and D3(BJ), 2 runs (149 to 163 atoms): 3,059 to 6,737 s each on 16 vCPUs (AMD EPYC).", "r²SCAN+rVV10 relaxation of a molecule in our DFT code, with the learned potential PET-MAD choosing the steps (5 atoms): 17 s on 8 vCPUs (AMD EPYC).", "r²SCAN+rVV10 single point of a molecule in our DFT code, with a search for lower electronic states (5 atoms): 21 s on 8 vCPUs (AMD EPYC).", "r²SCAN+rVV10 search for saddles and their ends in our DFT code, with the learned potential PET-MAD choosing the steps (149 atoms): 520 s on 16 vCPUs (AMD EPYC).", "search for the lowest product with the learned potential PET-MAD and D3(BJ) (149 atoms): 333 s on 16 vCPUs (Intel Xeon).", "rev-vdW-DF2 single point in our DFT code, with a search for lower electronic states, 2 runs (144 to 149 atoms): 53 to 142 s each on 16 vCPUs (AMD EPYC, AMD EPYC 9755).", "RPBE single point in our DFT code, with a search for lower electronic states, 2 runs (144 to 149 atoms): 45 to 114 s each on 16 vCPUs (AMD EPYC, AMD EPYC 9755).", "HSE06-D3(BJ) single point in our DFT code, with a search for lower electronic states (149 atoms): 25 s on one H100.", "rev-vdW-DF2 single point of a molecule in our DFT code, with a search for lower electronic states (5 atoms): 11 s on 8 vCPUs (AMD EPYC).", "RPBE single point of a molecule in our DFT code, with a search for lower electronic states (5 atoms): 7 s on 8 vCPUs (AMD EPYC).", "HSE06-D3(BJ) single point of a molecule in our DFT code, with a search for lower electronic states (5 atoms): 16 s on 8 vCPUs (AMD EPYC).", "HSE06-D3(BJ) single point in our DFT code, with a search for lower electronic states (144 atoms): 19 s on one H200.", "rev-vdW-DF2 single points on 3 structures in our DFT code, with a search for lower electronic states (149 atoms): 181 s on 16 vCPUs (AMD EPYC).", "RPBE single points on 3 structures in our DFT code, with a search for lower electronic states (149 atoms): 146 s on 16 vCPUs (AMD EPYC).", "HSE06-D3(BJ) single points on 3 structures in our DFT code, with a search for lower electronic states (149 atoms): 59 s on one H200.", "r²SCAN+rVV10 force constants by finite differences in our DFT code, 4 runs (144 to 149 atoms): 432 to 686 s each on 16 vCPUs (AMD EPYC).", "r²SCAN+rVV10 force constants by finite differences in our DFT code (5 atoms): 58 s on 8 vCPUs (AMD EPYC)."]}